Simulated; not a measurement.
{"material": "amorphous SiO₂/largely crystalline HfO₂ with an oxide layer of 50% Tb and 50% W", "family": "dipole layers between amorphous silica and largely crystalline hafnia", "design": {"dopant": "W", "codopant": "Tb", "share": 50}, "added_cations_1e14_per_cm2": {"Tb": 3.63, "W": 3.63}, "method": "Learned potentials made this structure. NEP89 quenched the two films, and PET-MAD relaxed them, and then, with every mass set to 25 u, melted the middle of the stack at 5000 K, held it at 3200 K for 4.5 ps, cooled it to 1400 K in 9 ps and then to 100 K, and relaxed it. r²SCAN in our DFT code at 500 eV (PAW, Γ point, dipole correction) then relaxed it for up to 12 steps, towards 0.12 eV/Å. Atoms tagged 0 stayed where the potentials put them, and those tagged 2 moved as one body. The undoped stacks' and crystalline oxides' values were calculated beforehand in our DFT code, with the same PAW files. A threshold shift is the vacuum step of a blank, which is the same stack with a layer of HfO₂, less this stack's. The learned potential is poor for open 4f shells, so it melted Y in place of Tb, and only the DFT relaxation tells the two apart. There Tb is trivalent, with its 4f electrons held in the core, so their levels are left out of the gap.", "check_against_measurements": "This method missed its check: for six elements, differences between mean shifts were 0.32 V off, where 0.25 was allowed and predicting no change gives 0.44. That supports a large change's direction, and not its size. The other quantities are unchecked. No measured shift was compared for Tb. No measured shift was compared for W.", "limits": "There is no silicon channel, gate metal or fixed charge, and the layer was put at the interface by hand. The potentials have no explicit long-range electrostatics. PET-MAD's energies favour large dipoles more than r²SCAN's do, so it probably exaggerates differences between layers. The slab's free faces can set its gap. The melt's height is fixed by an assumed volume for each oxide, which the added thickness mostly repeats.", "note": "This is one small glass. Its step scatters from glass to glass by 0.6 to 1.2 V, depending on the layer, so only the mean of many is a prediction. A state's shares are as our DFT code divides it among the atoms, and another division would give other shares.", "caution": "Some of these results are doubtful; see the notes after them.", "zero_of_the_shifts": "The blank only adds HfO₂ to HfO₂, which should shift nothing, yet its vacuum step lies 0.26 ± 0.05 V from that of the stack with no layer, for an unknown cause. So the zero of these shifts is unsure by about that much, and those from the blank were mostly more negative than the measured ones. This layer's mean shift is negative from the blank and positive from the stack with no layer, so the calculation doesn't show which way it moves a threshold.", "threshold_shift_of_all_cells_V": {"mean": -0.208, "standard_error": 0.063, "cells": 125, "mean_from_the_stack_with_no_layer": 0.048}, "r2SCAN": {"vacuum_step_hafnia_less_silica_eV": -1.085, "slab_gap_eV": 2.694, "highest_filled_state_shares": {"Si": 0.0, "O": 0.95, "Hf": 0.05, "W": 0.0, "Tb": 0.0}, "lowest_empty_state_shares": {"Si": 0.0, "O": 0.42, "Hf": 0.01, "W": 0.54, "Tb": 0.02}, "threshold_shift_V": -0.423, "largest_force_left_eV_per_angstrom": 0.107, "dopants": {"Tb": {"effective_coordination_number": 5.24, "oxygen_bond_angstrom": 2.263, "share_of_its_oxygens_on_Si": 0.47, "share_of_its_oxygens_on_Hf": 0.26}, "W": {"effective_coordination_number": 4.38, "oxygen_bond_angstrom": 1.836, "share_of_its_oxygens_on_Si": 0.12, "share_of_its_oxygens_on_Hf": 0.47}}, "Si_O_Si_bridges": 43, "oxygens_on_one_Si": 10, "O_O_bonds": 0}, "structure_from_the_learned_potentials": {"cell_angstrom": [10.5, 10.5, 30.0], "elements": "Si O O O O O O Si O Si O O Si O Si Si O O O O O O O Si O Si Si Si O Si O O Si O Si O O O Si Si O O O O O O Si Si O O O O O O Si Si O O O O O Si Si O O O O Si O Si O Si O Hf Hf O Hf Hf Hf O O Hf Hf O O Hf Hf O Hf O O O O O O O Hf O Hf Hf O O O Hf O O O O O O Hf O O Hf O O O Hf O O O Hf O O O Hf O Hf O O O O O O O Hf Hf O Hf Hf O O O O O O O O W O W O O Tb O O O W Tb O O O O Tb O O O O W Tb", "tags": "00010101010100010110011010101001110000010110100111100011001011001011111012222121222122121121212221111221221122111111122222211221112121211221211111111111111111111111111111", "positions_angstrom": [[4.192, 7.309, 6.254], [10.113, 2.678, 6.93], [5.676, 0.878, 5.132], [4.687, 3.933, 11.385], [7.445, 2.252, 6.637], [4.362, 0.2, 10.53], [2.158, 2.069, 6.408], [4.764, 9.36, 11.337], [2.629, 6.923, 6.026], [0.39, 9.491, 11.19], [1.363, 6.406, 8.354], [2.553, 5.084, 10.417], [7.486, 5.762, 8.588], [6.693, 7.176, 8.475], [5.198, 10.013, 5.951], [8.429, 0.315, 9.801], [8.448, 8.192, 6.387], [7.661, 5.248, 10.139], [9.233, 6.014, 12.138], [10.499, 6.681, 5.986], [5.989, 3.708, 5.264], [3.471, 3.108, 13.645], [0.138, 7.947, 10.654], [3.377, 1.341, 7.204], [0.439, 3.84, 13.669], [1.363, 6.176, 6.726], [7.936, 0.287, 15.02], [5.959, 2.256, 6.014], [5.915, 9.743, 12.445], [1.162, 3.162, 7.09], [6.44, 9.789, 6.972], [7.32, 4.474, 12.922], [1.448, 4.95, 9.288], [9.639, 10.41, 10.795], [8.837, 1.728, 7.234], [5.156, 6.067, 5.894], [8.263, 9.516, 8.79], [6.666, 4.734, 7.634], [5.213, 7.354, 9.092], [0.067, 9.046, 14.387], [4.788, 8.552, 5.347], [2.867, 2.031, 11.311], [4.798, 6.024, 9.88], [4.737, 2.256, 7.114], [7.278, 0.779, 10.853], [1.644, 3.34, 8.645], [6.424, 5.077, 6.04], [6.563, 0.721, 12.304], [8.164, 1.557, 16.03], [3.886, 6.106, 12.53], [0.536, 9.348, 12.815], [8.926, 6.031, 7.904], [8.643, 1.626, 8.842], [3.774, 10.405, 6.62], [4.069, 2.688, 12.228], [7.653, 5.586, 11.753], [4.245, 7.67, 7.851], [7.83, 5.786, 5.539], [5.396, 8.51, 10.149], [1.404, 4.589, 6.403], [1.104, 6.298, 12.429], [0.014, 6.432, 11.204], [8.938, 6.659, 6.394], [8.978, 0.225, 6.622], [6.694, 9.952, 15.594], [2.813, 1.052, 8.701], [0.085, 5.221, 10.141], [2.885, 0.774, 10.278], [1.671, 10.232, 10.572], [3.986, 5.353, 11.101], [6.727, 6.822, 12.121], [8.029, 9.513, 7.18], [7.835, 4.225, 21.146], [9.585, 1.448, 24.442], [4.337, 9.282, 23.341], [0.838, 7.843, 24.865], [6.086, 1.447, 24.442], [8.092, 1.094, 18.186], [9.585, 6.698, 24.441], [4.228, 9.569, 21.185], [2.587, 8.165, 23.048], [7.834, 9.285, 23.344], [2.586, 6.694, 24.438], [0.819, 4.563, 21.078], [0.832, 5.402, 24.807], [0.836, 4.031, 23.339], [9.328, 5.571, 20.849], [7.831, 5.404, 24.814], [2.792, 5.261, 20.7], [3.617, 2.964, 16.951], [7.837, 2.597, 24.868], [2.714, 3.836, 19.258], [6.086, 2.917, 23.053], [7.679, 6.76, 21.208], [7.837, 7.846, 24.868], [4.335, 7.843, 24.867], [7.834, 4.034, 23.342], [4.257, 1.483, 19.877], [0.857, 8.38, 19.328], [7.8, 8.224, 19.655], [1.026, 9.411, 21.019], [2.586, 2.915, 23.047], [4.334, 2.594, 24.866], [6.132, 5.72, 17.183], [7.831, 0.155, 24.817], [9.574, 0.195, 22.857], [6.614, 7.14, 15.901], [1.242, 1.816, 20.837], [0.838, 2.593, 24.866], [2.581, 0.19, 22.856], [2.502, 0.333, 20.678], [7.59, 9.452, 21.208], [5.385, 4.35, 18.786], [4.173, 8.137, 19.426], [5.909, 9.2, 19.21], [5.892, 1.911, 17.756], [3.673, 9.998, 16.638], [0.836, 9.281, 23.34], [9.584, 8.169, 23.053], [6.081, 0.194, 22.856], [0.832, 0.152, 24.809], [4.336, 4.032, 23.34], [2.582, 5.44, 22.855], [9.795, 4.596, 19.062], [6.928, 6.458, 18.92], [6.086, 6.695, 24.441], [6.08, 5.444, 22.855], [6.169, 5.386, 20.721], [10.142, 6.642, 17.303], [9.726, 7.366, 19.874], [4.336, 0.152, 24.812], [4.449, 4.215, 21.272], [6.087, 8.168, 23.053], [0.612, 3.903, 16.937], [9.573, 5.444, 22.856], [6.04, 0.168, 20.746], [5.277, 8.674, 16.169], [9.585, 2.919, 23.053], [2.586, 1.445, 24.439], [0.812, 2.933, 19.33], [4.335, 5.401, 24.811], [2.708, 9.47, 19.055], [8.499, 9.698, 18.467], [4.512, 6.648, 20.671], [4.636, 7.279, 17.626], [7.884, 4.489, 17.123], [0.628, 9.458, 17.593], [7.178, 1.46, 19.9], [1.959, 0.03, 16.964], [7.581, 1.036, 13.58], [4.506, 2.752, 18.467], [10.24, 7.452, 14.37], [9.275, 5.054, 15.183], [5.683, 6.216, 13.852], [1.484, 9.192, 15.157], [4.4, 7.874, 14.667], [1.493, 1.24, 15.755], [0.213, 5.567, 14.029], [2.576, 7.762, 13.529], [9.753, 1.944, 18.581], [1.708, 5.687, 14.968], [1.972, 1.274, 18.339], [2.208, 6.935, 19.59], [7.542, 3.498, 14.875], [3.463, 8.784, 12.02], [9.304, 9.938, 14.829], [5.406, 1.808, 12.516], [5.806, 4.606, 15.479], [9.696, 4.981, 17.233], [2.161, 3.294, 15.228]]}, "structure_after_r2SCAN": {"cell_angstrom": [10.5, 10.5, 30.0], "elements": "Si O O O O O O Si O Si O O Si O Si Si O O O O O O O Si O Si Si Si O Si O O Si O Si O O O Si Si O O O O O O Si Si O O O O O O Si Si O O O O O Si Si O O O O Si O Si O Si O Hf Hf O Hf Hf Hf O O Hf Hf O O Hf Hf O Hf O O O O O O O Hf O Hf Hf O O O Hf O O O O O O Hf O O Hf O O O Hf O O O Hf O O O Hf O Hf O O O O O O O Hf Hf O Hf Hf O O O O O O O O W O W O O Tb O O O W Tb O O O O Tb O O O O W Tb", "tags": "00010101010100010110011010101001110000010110100111100011001011001011111012222121222122121121212221111221221122111111122222211221112121211221211111111111111111111111111111", "positions_angstrom": [[4.192, 7.309, 6.254], [10.113, 2.678, 6.93], [5.676, 0.878, 5.132], [4.606, 3.838, 11.242], [7.445, 2.252, 6.637], [4.296, 0.136, 10.514], [2.158, 2.069, 6.408], [4.694, 9.311, 11.34], [2.629, 6.923, 6.026], [0.322, 9.425, 11.142], [1.363, 6.406, 8.354], [2.528, 5.126, 10.388], [7.486, 5.762, 8.588], [6.693, 7.176, 8.475], [5.198, 10.013, 5.951], [8.403, 0.314, 9.796], [8.448, 8.192, 6.387], [7.655, 5.199, 10.104], [9.24, 5.862, 12.09], [10.499, 6.681, 5.986], [5.989, 3.708, 5.264], [3.409, 3.125, 13.551], [0.019, 7.892, 10.591], [3.377, 1.341, 7.204], [0.359, 3.735, 13.473], [1.363, 6.176, 6.726], [7.865, 0.18, 14.938], [5.959, 2.256, 6.014], [5.845, 9.72, 12.432], [1.162, 3.162, 7.09], [6.44, 9.789, 6.972], [7.227, 4.41, 12.814], [1.438, 4.939, 9.261], [9.59, 10.397, 10.813], [8.837, 1.728, 7.234], [5.156, 6.067, 5.894], [8.263, 9.516, 8.79], [6.666, 4.734, 7.634], [5.213, 7.354, 9.092], [-0.04, 8.896, 14.296], [4.788, 8.552, 5.347], [2.778, 1.935, 11.314], [4.815, 5.992, 9.841], [4.737, 2.256, 7.114], [7.212, 0.756, 10.809], [1.644, 3.34, 8.645], [6.424, 5.077, 6.04], [6.488, 0.691, 12.252], [8.094, 1.437, 15.949], [3.922, 6.044, 12.47], [0.486, 9.238, 12.754], [8.926, 6.031, 7.904], [8.643, 1.626, 8.842], [3.774, 10.405, 6.62], [3.999, 2.647, 12.158], [7.642, 5.526, 11.704], [4.245, 7.67, 7.851], [7.83, 5.786, 5.539], [5.38, 8.475, 10.178], [1.404, 4.589, 6.403], [1.076, 6.242, 12.346], [-0.015, 6.372, 11.137], [8.938, 6.659, 6.394], [8.978, 0.225, 6.622], [6.621, 9.85, 15.509], [2.813, 1.052, 8.701], [0.052, 5.161, 10.075], [2.818, 0.702, 10.259], [1.607, 10.142, 10.494], [3.985, 5.305, 11.037], [6.821, 6.83, 12.071], [8.029, 9.513, 7.18], [7.652, 4.012, 20.926], [9.401, 1.2, 24.227], [4.154, 9.034, 23.126], [0.655, 7.595, 24.65], [5.902, 1.198, 24.227], [7.934, 0.919, 18.067], [9.401, 6.45, 24.226], [4.036, 9.322, 20.962], [2.403, 7.917, 22.833], [7.651, 9.036, 23.129], [2.403, 6.446, 24.223], [0.648, 4.327, 20.873], [0.649, 5.154, 24.592], [0.652, 3.783, 23.124], [9.128, 5.375, 20.659], [7.647, 5.156, 24.599], [2.619, 5.05, 20.498], [3.483, 2.731, 16.777], [7.654, 2.349, 24.653], [2.55, 3.639, 19.055], [5.903, 2.669, 22.838], [7.488, 6.556, 21.039], [7.654, 7.598, 24.654], [4.152, 7.595, 24.652], [7.651, 3.786, 23.127], [4.081, 1.241, 19.668], [0.66, 8.164, 19.094], [7.635, 8.012, 19.456], [0.846, 9.177, 20.799], [2.403, 2.666, 22.832], [4.15, 2.346, 24.652], [5.954, 5.556, 17.046], [7.648, -0.093, 24.602], [9.39, -0.053, 22.642], [6.549, 7.041, 15.874], [1.061, 1.598, 20.67], [0.655, 2.345, 24.651], [2.398, -0.058, 22.641], [2.299, 0.11, 20.471], [7.391, 9.222, 20.998], [5.205, 4.173, 18.595], [3.954, 7.916, 19.255], [5.717, 8.978, 18.956], [5.777, 1.762, 17.6], [3.562, 9.866, 16.526], [0.653, 9.033, 23.125], [9.401, 7.921, 22.838], [5.898, -0.054, 22.642], [0.649, -0.096, 24.594], [4.152, 3.784, 23.125], [2.399, 5.192, 22.64], [9.626, 4.424, 18.884], [6.819, 6.22, 18.756], [5.903, 6.447, 24.226], [5.896, 5.195, 22.64], [5.992, 5.166, 20.527], [9.984, 6.474, 17.151], [9.547, 7.17, 19.705], [4.153, -0.096, 24.597], [4.271, 3.979, 21.055], [5.904, 7.92, 22.838], [0.453, 3.726, 16.77], [9.39, 5.196, 22.641], [5.851, -0.071, 20.534], [5.218, 8.578, 16.153], [9.402, 2.671, 22.838], [2.403, 1.197, 24.224], [0.648, 2.743, 19.182], [4.152, 5.153, 24.596], [2.505, 9.262, 18.831], [8.331, 9.514, 18.304], [4.329, 6.423, 20.477], [4.466, 7.064, 17.47], [7.727, 4.317, 16.936], [0.436, 9.318, 17.424], [6.994, 1.252, 19.77], [1.82, -0.153, 16.807], [7.51, 0.984, 13.524], [4.352, 2.549, 18.299], [10.075, 7.324, 14.26], [9.156, 4.889, 15.014], [5.715, 6.225, 13.787], [1.372, 9.01, 15.094], [4.374, 7.838, 14.61], [1.381, 1.061, 15.584], [0.085, 5.442, 13.886], [2.526, 7.639, 13.517], [9.569, 1.792, 18.454], [1.56, 5.567, 14.865], [1.784, 1.093, 18.179], [2.023, 6.726, 19.386], [7.384, 3.343, 14.744], [3.394, 8.731, 12.009], [9.218, 9.827, 14.712], [5.345, 1.786, 12.488], [5.668, 4.524, 15.31], [9.538, 4.807, 17.073], [2.01, 3.14, 15.09]]}, "notes_on_the_results": {"known_limit": "Where our DFT code holds a lanthanide's 4f shell in the core, it uses pslibrary's PAW files with an added f projector. That projector was set by agreement with VASP, so a repeat in VASP isn't wholly independent. "}, "run_times": ["melt and quench of 2 cells with the learned potential PET-MAD, 64 runs (170 atoms): 2,822 to 5,839 s each on 4 vCPUs (AMD EPYC, Intel Xeon).", "r²SCAN relaxation in our DFT code, 128 runs (170 atoms): 163 to 1,241 s each on 16 vCPUs (AMD EPYC, Intel Xeon).", "HSE06 single point in our DFT code, 3 runs (170 atoms): 606 to 1,069 s each on 16 vCPUs (AMD EPYC, Intel Xeon)."]}